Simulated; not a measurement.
{"formula": "KNa2CuF6", "space_group": "P2_1/c", "property": "effective masses", "method": {"name": "r²SCAN without spin–orbit coupling or phonons, as the bare bands' conductivity masses, averaged over each edge's carriers at 300 K", "program": "The DFT code and BoltzTraP2 26.3.1"}, "notes": ["A carrier's mass is the harmonic mean over directions.", "The distance to the next band is the least at one k-point, among the states within 0.1 eV of the edge.", "A density-of-states mass is that of one band with both spins which would hold as many carriers.", "Spin–orbit coupling splits a degenerate valence top, and can make the holes' density-of-states mass lighter.", "The moments are held in their order, which a real crystal may have lost at 300 K. Another order, even of nearly the same energy, can halve or double a heavy mass.", "Values are capped at 50 mₑ. A heavier mass is only rough, and the interpolation's noise can make it far too light.", "Coordinates of k are in the reciprocal axes of the conventional cell.", "The remaining notes are on the crystal's structure and ground state.", "r²SCAN can choose the wrong magnetic order, or give one to a crystal that really has none."], "caution": "Some of these results are doubtful; see the notes after them.", "values": {"electron_mass_mₑ": "over 50", "electron_masses_by_direction_mₑ": {"at 4° from the normal to the ab plane": "over 50", "along b": "over 50", "at 4° from a": "over 50"}, "electron_density_of_states_mass_mₑ": 28, "effective_density_of_conduction_states_at_300_K_per_cm3": 3.8e+21, "conduction_bottom_at": "zone-boundary point k = (0, 0.5, 0.5)", "distance_to_the_next_conduction_band_of_its_spin_eV": 0.0, "distance_to_the_conduction_bottom_of_the_other_spin_eV": 4.51, "hole_mass_mₑ": 8.8, "hole_masses_by_direction_mₑ": {"along b": 5.6, "along a": 7.5, "normal to the ab plane": 36}, "hole_density_of_states_mass_mₑ": 12, "effective_density_of_valence_states_at_300_K_per_cm3": 1.1e+21, "valence_top_at": "zone-boundary point k = (0, 0.5, 0.5)", "distance_to_the_next_valence_band_of_its_spin_eV": 0.0, "distance_to_the_valence_top_of_the_other_spin_eV": 0.62}, "structure": {"cell": {"a": 5.563, "b": 6.081, "c": 9.76, "beta": 123.83}, "sites": [["K", "2a", 0, 0, 0], ["Na", "4e", 0.2126, 0.0253, 0.7161], ["Cu", "2d", 0.5, 0, 0.5], ["F", "4e", 0.1911, 0.1486, 0.483], ["F", "4e", 0.2297, 0.7272, 0.8677], ["F", "4e", 0.4366, 0.1428, 0.3088]], "relaxed_in": "r²SCAN", "starting_structure": "a calculated one from the Alexandria database"}, "ground_state": {"method": "r²SCAN", "program": "dft", "energy_above_hull_meV_per_atom": 46, "magnetic_order": "ferromagnetic", "kind_of_order_is_decided_in_this_method": false}, "notes_on_the_results": {"notes": ["Electrons, whose edge lies at the zone-boundary point k = (0, 0.5, 0.5): 69 mₑ at 4° from the normal to the ab plane, 160 along b and 630 at 4° from a, with a harmonic mean of 130. Their density-of-states mass, that of one band with both spins which would hold as many carriers as all their valleys do, is 28.3 mₑ. Two bands of one spin meet at the edge, to within 5 meV. The other spin's edge lies about 4.51 eV higher.", "Two bands of one spin meet at the valence top, to within 5 meV.", "The gap of these bands, 2.15 eV, is well under HSE06's, 4.18, but HSE06 can overstate the gaps of such compounds, so either may be the nearer.", "The remaining notes are on the crystal's structure and ground state.", "The magnetic order is undecided, since the lowest states are too close to rank with confidence.", "The gap depends on the order: in r²SCAN and on the same k-points, another state, with opposed spins and no net moment, has a gap that is 0.05 eV wider.", "Without a U, the gap in r²SCAN of a compound with moments on an open d shell can be several times too narrow."], "on_the_method": {"known_error": "We have no test on magnets or on bands as narrow as its electrons' and holes', whose masses depend strongly on the functional, and whose real carriers often hop as small polarons."}}, "run_times": {"this_property": ["r²SCAN single point with band energies, 5 runs (20 atoms, 160 k-points, spin-polarised): from 28 s (bands at 63 k-points) to 2.9 min (bands at 188 k-points) on 16 vCPUs (Intel Xeon), summing to 7.0 min.", "BoltzTraP2, band interpolation and Boltzmann transport (20 atoms, 8 bands, 501 irreducible k-points): 8 s on 4 vCPUs (AMD EPYC).", "Together these used 1.9 vCPU-hours."]}}